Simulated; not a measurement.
{"formula": "Cs2CuCl4", "space_group": "Pnma", "property": "electronic permittivity and Born charges", "method": {"name": "HSE06 perturbation theory, with the ions held, on the structure from r²SCAN+rVV10, in its magnetic order and averaged over that order's domains", "program": "dft", "known_error": "In our tests of HSE06 on 15 magnetic insulators, beside four in which it gave no value or didn't finish, the electronic permittivity was typically 6% from the measured one, and no crystal's mean error was much over 10%, except in two compounds of Eu, whose values were 20 and 51% too high."}, "notes": ["The indices and the reflectance, at normal incidence, hold well below the gap and above the vibrations, and the polarisability is by Clausius and Mossotti's relation. A single permittivity is a mean over directions, and the single index and the reflectance follow from the mean electronic permittivity. The principal indices are listed lowest first, and the birefringence is their spread.", "Tensors have x along a and y in the plane of a and b, and a Born tensor is that of the atom at its site's listed position, with a row for each direction of the field. An element's sites are numbered in the structure's order.", "The structure's stability wasn't tested in HSE06.", "The remaining notes are on the crystal's structure and ground state.", "A real form can lie above another if it is made at high pressure or temperature. DFT can also misrank two forms, as r²SCAN puts rutile above anatase, and hcp Co above bcc.", "Without a U, the gap in r²SCAN+rVV10 of a compound with moments on an open d shell can be several times too narrow.", "r²SCAN+rVV10 can choose the wrong magnetic order, or give one to a crystal that really has none."], "caution": "Some of these results are doubtful; see the notes after them.", "values": {"electronic_permittivity": 2.8, "refractive_index": 1.67, "principal_refractive_indices": [1.649, 1.669, 1.7], "birefringence": 0.051, "reflectance_below_the_gap": 0.063, "electronic_polarisability_Å3_per_formula_unit": 19.8, "electronic_permittivity_tensor": [[2.78, 0, 0], [0, 2.89, 0], [0, 0, 2.72]], "born_charges_e": [{"site": "Cs1", "mean": 1.36, "tensor": [[1.37, 0, -0.03], [0, 1.34, 0], [0, 0, 1.36]]}, {"site": "Cs2", "mean": 1.32, "tensor": [[1.36, 0, 0.08], [0, 1.24, 0], [-0.01, 0, 1.36]]}, {"site": "Cu", "mean": 1.72, "tensor": [[1.72, 0, 0.28], [0, 1.99, 0], [0.35, 0, 1.46]]}, {"site": "Cl1", "mean": -1.09, "tensor": [[-1.64, 0, -0.04], [0, -0.66, 0], [-0.21, 0, -0.96]]}, {"site": "Cl2", "mean": -1.09, "tensor": [[-1.11, 0, -0.35], [0, -0.68, 0], [-0.27, 0, -1.47]]}, {"site": "Cl3", "mean": -1.12, "tensor": [[-0.86, 0.12, -0.16], [0.25, -1.62, 0.38], [-0.09, 0.19, -0.88]]}]}, "measured": ["Measured: refractive index 1.648 (at 589 nm, middle principal value).", "Measured: refractive index 1.625 (at 589 nm, least principal value)."], "structure": {"cell": {"a": 9.673, "b": 7.49, "c": 12.2}, "sites": [["Cs", "4c", 0.0091, 0.25, 0.1702], ["Cs", "4c", 0.1323, 0.25, 0.6059], ["Cu", "4c", 0.2308, 0.25, 0.9189], ["Cl", "4c", 0.0031, 0.25, 0.8787], ["Cl", "4c", 0.3491, 0.25, 0.077], ["Cl", "8d", 0.2067, 0.0167, 0.357]], "relaxed_in": "r²SCAN+rVV10", "starting_structure": "a measured one from the Crystallography Open Database"}, "ground_state": {"method": "r²SCAN+rVV10", "program": "dft", "energy_above_hull_meV_per_atom": 14, "magnetic_order": "ferrimagnetic", "kind_of_order_is_decided_in_this_method": false}, "notes_on_the_results": {"notes": ["Where the gap without exact exchange is narrow or closed, as it is here, HSE06's electronic permittivity can be far off.", "The remaining notes are on the crystal's structure and ground state.", "The crystal lies 14 meV per atom above another structure of this formula, one built by analogy in space group Cmce.", "The magnetic order is undecided, since the lowest states are too close to rank with confidence.", "The gap depends on the order: in r²SCAN+rVV10 and on the same k-points, another state, with opposed spins and no net moment, has a gap that is 0.16 eV wider."]}, "run_times": {"this_property": ["HSE06 single point (28 atoms, 12 k-points, spin-polarised): 3.6 min on 16 vCPUs (Intel Xeon).", "HSE06 DFPT permittivity and Born charges with their ground state (28 atoms, 12 k-points, further k-points of its own for the field's response, spin-polarised): 48 min on 32 vCPUs (Intel Xeon).", "Together these used 26 vCPU-hours."]}}